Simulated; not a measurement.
{"formula": "HoRh2B2C", "space_group": "I4/mmm", "property": "optical response and colour of a metal", "method": {"name": "r²SCAN", "program": "our DFT code", "known_error": "In our tests on 21 metals, its reflectance near 633 nm missed the measured one by 4 percentage points in the median, but by 19 to 28 in copper, TiN and AuAl₂, and in an earlier test by 38 in VN."}, "notes": ["The spectrum is that of independent particles, without local fields or spin–orbit coupling. The free electrons' damping isn't calculated, but taken as 0.1 eV. The transitions between bands are smeared by 0.1 eV, and their lifetimes, which would smooth peaks and dips, are left out.", "A reflectance is a flat surface's at normal incidence, and the colour is that of its mirror reflection in daylight. They and ε are means over polarisations. The film is free-standing and has that mean ε, and the sunlight is AM1.5G. The sphere is far smaller than the wavelength, and a value for a range is a mean over photon energy.", "The 4f electrons of Ho are held in the core, so every transition from or to them is missing.", "The lowest plasmon is taken as the first energy at which ε₁ rises through zero with an ε₂ under 2, or under 5 if that zero is sharp. The strongest peak of energy loss can lie far higher. Over 8 eV ε₁ often grazes zero, so the plasmon can be many eV wide, and another zero could have counted. Its energy hasn't been tested against measurement.", "The remaining notes are on the crystal's structure and ground state.", "Ho is calculated as trivalent, with its 4f electrons held in the core, so their moment and levels are left out. Its PAW file is pslibrary's, regenerated with an added f projector that was set by agreement with VASP."], "structure": {"cell": {"a": 3.755, "c": 10.338}, "sites": [["Ho", "2a", 0, 0, 0], ["Rh", "4d", 0, 0.5, 0.25], ["B", "4e", 0, 0, 0.3557], ["C", "2b", 0, 0, 0.5]], "relaxed_in": "r²SCAN", "starting_structure": "a calculated one from the Materials Project"}, "values": {"unscreened_plasma_energy_of_free_electrons_eV": 4.75, "least_unscreened_plasma_energy_over_polarisations_eV": 4.41, "polarisation_of_plasmon_and_onset": "across c", "lowest_plasmon_eV": 14.77, "interband_onset_eV": null, "reflectance_percent": {"450 nm": 51, "550 nm": 50, "633 nm": 50, "650 nm": 50}, "permittivity_at_633_nm": {"ε1": 2.6, "ε2": 18}, "interband_ε2": {"0.5 eV": 21, "0.75 eV": 24, "1 eV": 27, "1.25 eV": 22, "1.5 eV": 19, "2 eV": 18, "3 eV": 15, "5 eV": 6.8}, "colour_CIELAB": {"L*": 76, "a*": 0, "b*": -1, "C*": 1}, "sunlight_absorbed_by_an_opaque_piece_percent": 45, "daylight_through_a_10_nm_film_percent": 25, "width_of_hyperbolic_range_eV": 0.0, "absorption_of_a_small_sphere_in_water_um2_per_um3": {"400 to 700 nm": 16, "700 to 1350 nm": 6.5}, "mean_interband_ε2_from_800_to_2500_nm": 23}, "ground_state": {"method": "r²SCAN", "program": "our DFT code", "energy_above_hull_meV_per_atom": 3, "magnetic_order_without_4f_moments": "none"}, "notes_on_the_results": {"notes": ["The free electrons' plasma energy is 4.75 eV (4.9 across c and 4.4 along c). The plasmon is given for light polarised across c, where the crystal conducts best. That polarisation's ε₁ first rises through zero at 1.48 eV, but with an ε₂ of 18 that is too damped to count as a plasmon. The lowest zero that is sharp, or has little loss, is the plasmon at 14.77 eV.", "Up to 8 eV, the mean ε₂ of the transitions between bands has a local peak of 28 at 0.9 eV. For light polarised across c, the ε₂ of the transitions between bands is already over 1 at 0.3 eV, the lowest energy that is looked at, so no onset is given. A clear window, in which it stays under 1 just above the plasmon, is looked for only where the plasmon lies under 5 eV.", "The absorption of a small sphere of it in water has no strong, clear peak between 0.5 and 5 eV, but rises to 53 μm² per μm³ by 5 eV. The sphere's plasmon needs ε₁ near −3.5 and a small ε₂.", "From 3.48 eV to 5.05 eV, ε₁ is negative for one polarisation and positive for another, and that is the widest of several such stretches. But to count as hyperbolic it has to be larger in size than ε₂ in both, and no such range is 0.05 eV wide. Within that stretch it comes nearest at 4.48 eV, where ε is 3.2 + 6.8i across c and −2.5 + 5.2i along c."]}, "run_times": {"this_property": ["Our DFT code, r²SCAN single point with independent-particle optics (6 atoms, 864 k-points, 39 empty bands): 4.7 min on 4 vCPUs (AMD EPYC)."]}}